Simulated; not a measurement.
{"formula": "AlAs", "space_group": "P6_3mc", "property": "Raman spectrum", "method": {"name": "harmonic modes at Γ, from force constants, Born charges and Raman tensors by perturbation theory in r²SCAN, with Placzek's formula for a powder's areas at 532 nm and 300 K, off resonance", "program": "The DFT code, with our own scripts for the modes, their symmetries and their areas", "known_error": "In our tests on 40 insulators, half of 110 measured Raman lines were met within 1.4%, and nine in ten within 7%; the line of largest area was the one that is measured strongest in 8 of 10 crystals (whose spectra we took from memory), and no efficiency was set against a measured one."}, "notes": ["Strongest means of largest area. Widths aren't calculated, and a narrow line may stand taller.", "Only a few kinds of bond are examined in naming a mode's motion, so it may also stretch others.", "Stability away from Γ wasn't calculated.", "The remaining notes are on the crystal's structure and ground state.", "The gap in r²SCAN is typically 20 to 30% too narrow, by our tests."], "caution": "Some of these results are doubtful; see the notes after them.", "values": {"lines_allowed_by_symmetry": 4, "strongest_line_cm-1": 354, "strongest_line_percent_of_area": 47, "strongest_line_efficiency_1e-9_per_cm_per_sr": 180, "total_efficiency_1e-9_per_cm_per_sr": 390, "lines": [{"frequency_cm-1": 77, "symmetry": "E2", "area_percent_of_strongest": "<1", "kinetic_energy_and_motion": "As 75%, Al 25%"}, {"frequency_cm-1": 344, "symmetry": "E2", "area_percent_of_strongest": 72, "kinetic_energy_and_motion": "Al 75%, As 25%; stretches Al–As"}, {"frequency_cm-1": 354, "symmetry": "A1", "area_percent_of_strongest": 100, "kinetic_energy_and_motion": "Al 74%, As 26%; stretches Al–As"}, {"frequency_cm-1": 357, "symmetry": "E1", "area_percent_of_strongest": 41, "kinetic_energy_and_motion": "Al 74%, As 26%; stretches Al–As"}], "optical_modes_by_where_symmetry_allows_them": {"Raman": "2E2", "Raman and infrared": "A1 + E1", "neither Raman nor infrared": "2B1"}, "mean_electronic_permittivity": 8.2}, "measured": ["Measured on AlAs (F-43m): electronic permittivity 8.5.", "Measured on AlAs (zincblende, F-43m): electronic permittivity 8.16.", "Measured on AlAs (sphalerite, F-43m): electronic permittivity 8.16 (extrapolated to high frequency)."], "structure": {"cell": {"a": 4.007, "c": 6.586}, "sites": [["Al", "2b", "1/3", "2/3", 0], ["As", "2b", "1/3", "2/3", 0.3744]], "relaxed_in": "r²SCAN", "starting_structure": "a calculated one from the Alexandria database"}, "ground_state": {"method": "r²SCAN", "program": "dft", "energy_above_hull_meV_per_atom": 6, "magnetic_order": "none"}, "notes_on_the_results": {"notes": ["The line at 344 cm⁻¹ is 72% as strong as the strongest, so the calculation's error could make them change places.", "In the vibration at 354 cm⁻¹, with the largest move of an atom taken as 0.1 Å, the first-order changes of length include −0.05 to +0.14 Å for Al–As (2.46 to 2.47 Å long).", "With a least direct gap of only 2.29 eV in r²SCAN, the Raman strengths are rough, and in our test a gap of 1.2 eV gave ZnO the wrong strongest line. They grow fast as a gap narrows, so any error in the gap shows in them, and a laser of 2.33 eV that is near the real gap, or above it, gives other strengths, by resonance.", "Polar modes are given at their transverse frequencies, with only the Raman area that is scattered within about 15 cm⁻¹ of those. Their longitudinal and oblique waves scatter at other frequencies, up to 398 cm⁻¹, and are left out of the lines, the total and the shares.", "The remaining notes are on the crystal's structure and ground state.", "The crystal lies 6 meV per atom above another structure of this formula, a measured one (COD 1540257) in space group F-43m."]}, "run_times": {"this_property": ["r²SCAN DFPT Γ-point phonons, permittivity and Born charges with their ground state (4 atoms, 196 k-points, 600-point k-mesh for the density and further k-points of its own for the field's response): 38 s on 4 vCPUs (AMD EPYC).", "r²SCAN DFPT Raman tensors and χ⁽²⁾ with their ground state (4 atoms, 144 k-points, 1,764-point k-mesh for the density and further k-points of its own for the field's response): 87 s on 16 vCPUs (AMD EPYC).", "Together these used 26 vCPU-minutes."]}}